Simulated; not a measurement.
{"formula": "Nd4InSbS9", "space_group": "P4_32_12", "property": "the band gap in LAK, TASK, mTASK or HLE17, semilocal stand-ins for a hybrid", "method": {"name": "a meta-GGA made for gaps, starting from the crystal as relaxed in r²SCAN", "program": "VASP 6.6.1", "settings": {"functional": "LAK"}, "run_in": "LAK", "in_general": "Each meta-GGA is self-consistent on the ground state's structure and magnetic order, without spin–orbit coupling. Against measured gaps, our mean signed errors for s–p semiconductors and for insulators over 4.5 eV were: TASK +0.1 and −0.5 eV, mTASK +0.4 and +0.5, LAK −0.2 and −2.4, HLE17 −0.3 and −1.7, and r²SCAN −0.6 and −2.5. All were low for oxides with empty d shells, and TASK averaged −0.7 in oxides and fluorides. VASP gives the levels, and our own scripts find the band edges. Any check in GPAW calls Libxc through a wrapper of our own for LAK and HLE17, and makes some of its PAW files afresh.", "caveats": ["Our PAW files hold the 4f electrons of Nd in the core, as those of a trivalent ion, so its 4f moments and levels are left out unless a method treats that shell by name."]}, "structure": {"cell": {"a": 10.209, "c": 28.038}, "sites": [["Nd", "8b", -0.0006, 0.2346, 0.3007], ["Nd", "8b", 0.0099, 0.3482, 0.4476], ["Nd", "8b", 0.057, 0.7262, 0.5934], ["Nd", "8b", 0.0599, 0.2748, 0.5892], ["In", "8b", 0.0118, 0.7951, 0.4537], ["Sb", "8b", 0.0093, 0.1368, 0.8065], ["S", "4a", 0.1949, 0.1949, 0], ["S", "4a", 0.8189, 0.8189, 0], ["S", "8b", -0.0017, 0.4968, 0.7821], ["S", "8b", 0.0048, 0.6013, 0.4016], ["S", "8b", 0.0042, 0.9854, 0.398], ["S", "8b", 0.0133, 0.1729, 0.7119], ["S", "8b", 0.0213, 0.812, 0.7], ["S", "8b", 0.1755, 0.7015, 0.8737], ["S", "8b", 0.1881, 0.2984, 0.3721], ["S", "8b", 0.1974, 0.7987, 0.9928]], "relaxed_in": "r²SCAN", "starting_structure": "a measured one from the Crystallography Open Database"}, "values": {"band_gap_in_LAK_in_eV": 2.87, "excess_of_the_least_direct_gap_over_the_band_gap_in_LAK_in_eV": 0}, "notes_on_the_results": {"notes": ["Band gap in LAK, by VASP, on the structure that r²SCAN gave: 2.87 eV, direct, at Γ.", "Band gap in r²SCAN itself, by our DFT code in the ground state: 2.59 eV, direct, at Γ."]}, "run_times": {"this_calculation": ["VASP, LAK ground state and band-edge search (120 atoms, 9 k-points): 12 h on 60 vCPUs (AMD EPYC)."]}}